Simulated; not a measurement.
{"formula": "PbIBr", "space_group": "Pnma", "property": "point defect", "of": {"defect": "Se on Br's site"}, "method": {"name": "HSE06 supercell at one k-point, with the atoms held where r²SCAN+rVV10 left them after a search in PBEsol, and corrected for its size", "program": "VASP 6.6.1, with our DFT code for the band gap and the permittivities, and pydefect 0.10.1 for the correction", "known_error": "Only two deep acceptors' levels were checked, which were 0.06 and 0.13 eV deeper than measured."}, "notes": ["Charges from +3 to −1 were calculated, in a supercell of 48 atoms whose images lie 12.4 Å apart. There, at one mean-value k-point, away from Γ, VASP relaxed 16 defect structures with PBEsol, and then, with r²SCAN+rVV10, the best at each charge that the defect held. A relaxation stops, often at its first step in the second functional, once it is predicted to gain under 4 meV more in the first or 8 meV in the second, and that gain is counted. One that runs out of steps may have up to 50 meV left. The size correction (after Kumagai and Oba) uses a static permittivity of 22 to 60 by axis.", "Only the nearest neighbours are listed, so longer bonds may be left out.", "In such a compound of Pb, HSE06's gap may be too wide as well as too narrow, and the levels' depths err with it.", "The remaining notes are on the crystal's structure and ground state.", "Without spin–orbit coupling, the gap in r²SCAN+rVV10 of a halide of Tl or Pb is typically about 10% too narrow.", "With spin–orbit coupling a gap in r²SCAN+rVV10 is usually too narrow, so it needn't be nearer the real one than the gap without."], "structure": {"cell": {"a": 8.664, "b": 4.443, "c": 10.485}, "sites": [["Pb", "4c", 0.1639, 0.25, 0.1546], ["I", "4c", 0.0004, 0.25, 0.6708], ["Br", "4c", 0.3428, 0.25, 0.4464]], "relaxed_in": "r²SCAN+rVV10", "starting_structure": "a calculated one from the Materials Project"}, "values": {"host_band_gap_eV": 3.26, "stable_charges": [3, 1, -1], "transition_levels": [{"charges": "+3/+1", "above_valence_band_eV": 0.67, "below_conduction_band_eV": 2.59}, {"charges": "+1/-1", "above_valence_band_eV": 0.98, "below_conduction_band_eV": 2.28}]}, "ground_state": {"method": "r²SCAN+rVV10", "program": "our DFT code", "energy_above_hull_meV_per_atom": 0, "magnetic_order": "none"}, "notes_on_the_results": {"notes": ["VASP then ran HSE06 on six of the defect's structures and on the perfect cell, with the atoms held. Those are the states that were stable in r²SCAN or might become so, and the hybrid hasn't tested any other charge. The valence-band top is the perfect cell's highest level, moved by r²SCAN's step from its k-point to the true top, and the gap of 3.3 eV is HSE06's by our DFT code. These values leave out spin–orbit coupling, which narrows the ground state's gap by 0.75 eV.", "As the Fermi level rises through the gap, the defect's charge goes from +3 to +1, then −1. (+3/+1) lies 0.67 eV above the valence-band top and 2.59 eV below the conduction-band bottom. It takes more than one electron at once (negative U), and there the charge +2 lies 0.22 eV higher. (+1/−1) lies 0.98 eV above the valence-band top and 2.28 eV below the conduction-band bottom. It takes more than one electron at once (negative U), and there the charge 0 lies 0.38 eV higher.", "Counting from the valence-band top, the study from r²SCAN+rVV10's energies, in the same gap, has (+3/+1) at 0.62 eV; (+1/−1) at 0.86 eV.", "At a charge of −1, it has 4 Pb at 2.80 to 3.13 Å, where Br had 4 Pb at 2.98 to 3.43 Å. At a charge of +1, it has 1 I at 2.54 Å and 3 Pb at 2.96 to 3.51 Å, where Br had 4 Pb at 2.98 to 3.43 Å (of which 1 Pb is now 4.32 Å away), and lies 0.8 Å off the site. At a charge of +3, it has 3 I at 2.57 to 2.92 Å and 2 Pb at 3.24 to 3.43 Å, where Br had 4 Pb at 2.98 to 3.43 Å (of which 2 Pb are now 4.50 to 4.54 Å away), and lies 1.5 Å off the site, and one I atom has moved 0.9 Å towards the defect's site."]}, "run_times": {"this_property": ["Our DFT code, r²SCAN single point, 2 runs (12 atoms): 7 s (45 k-points) and 16 s (108 k-points) on 4 vCPUs (AMD EPYC).", "Our DFT code, r²SCAN single point with band energies, 3 runs (12 atoms): from 15 s (45 k-points, bands at 64 k-points) to 43 s (72 k-points, bands at 4 k-points) on 4 vCPUs, summing to 81 s.", "Our DFT code, r²SCAN single point with band energies (12 atoms, 45 k-points, bands at 27 k-points): 3 s on one H100 GPU.", "Our DFT code, HSE06 single point with band energies (12 atoms, 45 k-points, bands at 7 k-points): 3.0 min on 16 vCPUs (Intel Xeon).", "Our DFT code, r²SCAN DFPT Γ-point phonons, permittivity and Born charges with their ground state (12 atoms, 45 k-points, 84-point k-mesh for the density and further k-points of its own for the field's response): 6 s on one H100 GPU.", "Our DFT code, r²SCAN DFPT Γ-point phonons with their ground state (12 atoms, 96 k-points): 46 s on 16 vCPUs (AMD EPYC).", "pydefect, finite-size charge corrections, 28 runs: 1 to 3 s each on 4 vCPUs, summing to 58 s.", "Its runs, timed or not, include those on the perfect crystal, and the semilocal search for the defect's structures."]}}